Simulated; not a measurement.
{"formula": "InGa2N3", "space_group": "Cc", "property": "lattice thermal conductivity", "of": {"temperature_K": 600}, "method": {"name": "the phonons' Boltzmann equation with three-phonon, four-phonon and isotope scattering, and wave-like tunnelling between branches, on forces from r²SCAN", "program": "The DFT code, phono3py 4.13 and FourPhonon 1.3, with our own scripts for the force constants", "known_error": "In our test of r²SCAN near 300 K on 44 crystals that are bonded in three dimensions, it lay typically 13% above single crystals' measured values and 50% above polycrystals', and one in ten was off by a factor of 2."}, "notes": ["In and Ga are ordered here on sites with like surroundings, over which a real sample may mix them at random. The conductivity is the ordered model's. Scattering by disorder is left out, so the disordered alloy's may be several times lower, above all where it mixes unlike masses.", "The conductivity is a mean over directions, for the perfect lattice as it is at 0 K, whether or not that survives to this temperature.", "The force constants were fitted to the forces in 142 randomly displaced supercells, with Born charges found by perturbation theory with r²SCAN.", "The strongest bonds set the cubic forces' share, which says little of a loosely held atom.", "The carriers' medians are weighted by the heat that each mode carries, and that of the free path needn't be the product of the other two. These medians follow whichever modes still carry the heat, so more scattering can raise them.", "Branches are counted from the lowest at each wavevector.", "The phonons' mesh has 810 wavevectors, and a listed mode's share of the heat is that of all its equivalent wavevectors together. The modes nearest Γ also stand for the longer waves that the mesh misses, so their shares, and those of the lowest frequencies, depend on the mesh.", "Tunnelling between branches is in the conductivity, and is left out of the shares of the heat and of the medians.", "The grains' walls are taken to scatter every phonon. The values by axis within one grain include tunnelling.", "An element's sites are numbered in the order in which the structure lists them.", "Wavevectors q are in the reciprocal axes of the conventional cell. After ≡ comes the shortest equivalent one.", "The remaining notes are on the crystal's structure and ground state.", "The gap in r²SCAN is typically 20 to 30% too narrow, by our tests."], "structure": {"cell": {"a": 5.701, "b": 9.916, "c": 5.679, "beta": 109.04}, "sites": [["In", "4a", 0, 0.0869, 0], ["Ga", "4a", 0.0009, 0.4173, 0.9982], ["Ga", "4a", 0.4985, 0.2455, 0.9978], ["N", "4a", 0.359, 0.4033, 0.1035], ["N", "4a", 0.3635, 0.2354, 0.6303], ["N", "4a", 0.3991, 0.0815, 0.1325]], "relaxed_in": "r²SCAN", "starting_structure": "a calculated one from the Alexandria database"}, "values": {"conductivity_W_per_m_K": 27, "conductivity_by_axis_W_per_m_K": {"a": 29, "b": 26, "c": 29}, "principal_conductivities_W_per_m_K": [26, 28, 29], "isotopically_pure_conductivity_W_per_m_K": 28, "conductivity_in_100_nm_grains_W_per_m_K": 14, "conductivity_by_axis_within_one_100_nm_grain_W_per_m_K": {"a": 14, "b": 12, "c": 15}, "frequency_below_which_heat_is_carried_in_100_nm_grains_cm-1": {"50%": 113, "90%": 222}, "percent_of_heat_by_the_lowest_three_branches_in_100_nm_grains": 51, "lattice_thermal_diffusivity_mm2_per_s": 9.2, "isochoric_heat_capacity_MJ_per_m3_K": 3.0, "heat_carriers": {"median_free_path_nm": 99, "median_speed_km_per_s": 3.5, "median_lifetime_ps": 26, "percent_of_heat_capacity_that_carries_half_the_heat": 1.2}, "frequency_below_which_heat_is_carried_cm-1": {"50%": 82, "90%": 204}, "percent_of_heat_by_frequency_cm-1": {"0 to 50": 22, "50 to 75": 23, "75 to 100": 19, "100 to 125": 9, "125 to 150": 4, "150 to 175": 4, "175 to 200": 8, "200 to 225": 6, "over 225": 5}, "percent_of_heat_by_branch": {"1": 24, "2": 22, "3": 23, "4": 3, "5": 2, "6": 1, "7 to 36": 24}, "modes_that_carry_the_most_heat": [{"branch": 3, "at": "q = (0, 1/5, 0)", "equivalent_wavevectors": 2, "frequency_cm-1": 46, "speed_km_per_s": 6.8, "lifetime_ps": 140, "percent_of_heat": 2.9}, {"branch": 3, "at": "q = (1/9, 1/5, 0)", "equivalent_wavevectors": 4, "frequency_cm-1": 64, "speed_km_per_s": 6.6, "lifetime_ps": 61, "percent_of_heat": 2.1}, {"branch": 3, "at": "q = (0, 1/5, 1/9)", "equivalent_wavevectors": 4, "frequency_cm-1": 64, "speed_km_per_s": 6.5, "lifetime_ps": 62, "percent_of_heat": 2.0}, {"branch": 3, "at": "q = (0, 0, 1/9)", "equivalent_wavevectors": 2, "frequency_cm-1": 50, "speed_km_per_s": 7.0, "lifetime_ps": 73, "percent_of_heat": 1.6}, {"branch": 3, "at": "q = (1/9, 0, 0)", "equivalent_wavevectors": 2, "frequency_cm-1": 51, "speed_km_per_s": 7.3, "lifetime_ps": 63, "percent_of_heat": 1.5}, {"branch": 1, "at": "q = (1/9, 1/5, 0)", "equivalent_wavevectors": 4, "frequency_cm-1": 33, "speed_km_per_s": 4.3, "lifetime_ps": 93, "percent_of_heat": 1.4}, {"branch": 3, "at": "q = (1/9, 0, −1/9)", "equivalent_wavevectors": 2, "frequency_cm-1": 48, "speed_km_per_s": 5.9, "lifetime_ps": 83, "percent_of_heat": 1.3}, {"branch": 1, "at": "q = (1/9, 0, −1/9)", "equivalent_wavevectors": 2, "frequency_cm-1": 32, "speed_km_per_s": 4.1, "lifetime_ps": 170, "percent_of_heat": 1.3}], "heat_capacity_weighted_anharmonic_linewidth_percent_of_frequency": 0.63, "cubic_forces_at_classical_thermal_displacements_percent_of_harmonic": 21, "four_phonon_percent_of_heat_carrying_phonons_scattering": 10, "tunnelling_percent_of_conductivity": 1}, "ground_state": {"method": "r²SCAN", "program": "dft", "energy_above_hull_meV_per_atom": 37, "magnetic_order": "none"}, "notes_on_the_results": {"notes": ["The direction of the lowest principal value lies along b.", "The conductivity would be 12% higher without four-phonon scattering, and 1% lower in the relaxation-time approximation.", "Our own correction for the longest sound waves, which phono3py's mesh samples poorly, gives 11% of the conductivity.", "By the fitted force constants, the lowest optical mode at Γ is 107 cm⁻¹, moving the atoms mostly along a, with 69% of its kinetic energy on In and 23% on Ga (14% on Ga2); and the lowest mode of the waves that double the cell, at the zone-boundary point q = (1, 0, 0) ≡ (0, 1, 0), is 83 cm⁻¹, with 70% of its kinetic energy on In and 21% on Ga (19% on Ga1). A mode can be low because its atoms are heavy, so these shares needn't show which atom is held most loosely.", "A separate calculation of its harmonic spectrum, by frozen waves, found no imaginary mode at its own wavevectors.", "The remaining notes are on the crystal's structure and ground state.", "Another structure of this formula, one from the Materials Project in space group Cmc2_1, lies 25 meV per atom below the crystal."]}, "run_times": {"this_property": ["Drawing of randomly displaced supercells: 2 s on 4 vCPUs (AMD EPYC).", "r²SCAN single point, 104 runs: from 6 s (36 atoms, 18 k-points) to 16 s (36 atoms, 36 k-points) on 16 vCPUs (AMD EPYC), summing to 18 min.", "r²SCAN single point, 42 runs: from 13 s (36 atoms, 9 k-points) to 21 s (48 atoms, 9 k-points) on 4 vCPUs (AMD EPYC), summing to 13 min.", "r²SCAN DFPT permittivity and Born charges with their ground state (12 atoms, 160 k-points, 900-point k-mesh for the density and further k-points of its own for the field's response): 3.2 min on 16 vCPUs (AMD EPYC).", "phono3py and FourPhonon, phonon Boltzmann transport with three-phonon scattering and randomly sampled four-phonon processes, after a fit of force constants to given forces (12 atoms, 810 three-phonon q-points): 9.7 min on 16 vCPUs (AMD EPYC).", "Together these used 9.0 vCPU-hours."]}}